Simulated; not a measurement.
{"formula": "Ca2AuSb", "space_group": "Fm-3m", "property": "point defect", "of": {"defect": "Sn on Sb's site"}, "method": {"name": "HSE06 supercell at one k-point, with the atoms held where r²SCAN+rVV10 left them after a search in PBEsol, and corrected for its size", "program": "VASP 6.6.1, with our DFT code for the band gap and the permittivities, and pydefect 0.10.1 for the correction"}, "notes": ["Only the nearest neighbours are listed, so longer bonds may be left out.", "A shallow level's depth isn't the hybrid's own, since the model takes its mass and permittivity from the study in r²SCAN.", "The remaining notes are on the crystal's structure and ground state.", "The ground state's two gaps alone don't show whether spin–orbit coupling has inverted the bands.", "Without spin–orbit coupling, a narrow gap in r²SCAN+rVV10 of a compound of Sb, Te, Hg or Tl can be too wide as well as too narrow.", "With spin–orbit coupling a gap in r²SCAN+rVV10 is usually too narrow, unless the bands are inverted, so it needn't be nearer the real one than the gap without."], "structure": {"cell": {"a": 7.446}, "sites": [["Ca", "8c", 0.25, 0.25, 0.25], ["Au", "4a", 0, 0, 0], ["Sb", "4b", 0.5, 0.5, 0.5]], "relaxed_in": "r²SCAN+rVV10", "starting_structure": "a calculated one from the Open Quantum Materials Database"}, "values": {"host_band_gap_eV": 0.36, "stable_charges": [0, -1], "transition_levels": [{"charges": "0/-1", "above_valence_band_eV": 0.0, "below_conduction_band_eV": 0.36, "kind": "shallow acceptor"}]}, "ground_state": {"method": "r²SCAN+rVV10", "program": "our DFT code", "energy_above_hull_meV_per_atom": 43, "magnetic_order": "none"}, "notes_on_the_results": {"notes": ["Charges from +1 to −1 were calculated, in a supercell of 48 atoms whose images lie 10.5 Å apart. There, at one mean-value k-point, away from Γ, VASP relaxed nine defect structures with PBEsol, and then, with r²SCAN+rVV10, the best at each charge that the defect held. A relaxation stops, often at its first step in the second functional, once it is predicted to gain under 4 meV more in the first or 8 meV in the second, and that gain is counted. One that runs out of steps may have up to 50 meV left. The size correction (after Kumagai and Oba) uses a static permittivity of 47. Across a direct gap of only 0.50 eV that permittivity may be too large, and so the correction too small.", "VASP then ran HSE06 on two of the defect's structures and on the perfect cell, with the atoms held. Those are the states that were stable in r²SCAN or might become so, and the hybrid hasn't tested any other charge. The valence-band top is the perfect cell's highest level, moved by r²SCAN's step from its k-point to the true top, and the gap of 0.4 eV is HSE06's by our DFT code. These values leave out spin–orbit coupling, which narrows the ground state's gap by 0.38 eV.", "As the Fermi level rises through the gap, the defect's charge goes from 0 to −1. (0/−1) is shallow: no deeper state of its hole was found, and a hydrogen-like model with a calculated band mass of 0.1 free-electron masses binds it by under 0.01 eV. No positive state was found to be stable in the gap.", "Counting from the valence-band top, the study from r²SCAN+rVV10's energies, in the same gap, has (0/−1) shallow, under 0.01 eV from the valence-band top by a hydrogen-like model.", "At a charge of −1, it has 8 Ca at 3.23 Å and 6 Au at 3.54 to 3.59 Å, where Sb had 8 Ca at 3.22 Å and 6 Au at 3.72 Å.", "The remaining notes are on the crystal's structure and ground state.", "Another structure of this formula, one from our own calculations in space group P2_1/m, lies 42 meV per atom below the crystal."], "on_the_method": {"known_error": "Only two deep acceptors' levels were checked, which were 0.06 and 0.13 eV deeper than measured."}}, "run_times": {"this_property": ["Our DFT code, r²SCAN single point, 2 runs (4 atoms): 5 s (5×5×5 k-mesh) and 6 s (7×7×7 k-mesh) on 4 vCPUs (AMD EPYC).", "Our DFT code, r²SCAN single point with band energies, 4 runs (4 atoms, 6×6×6 k-mesh): from 6 s (bands at 18 k-points) to 7 s (bands at 21 k-points) on 4 vCPUs (AMD EPYC), summing to 26 s.", "Our DFT code, HSE06 single point with band energies (4 atoms, 5×5×5 k-mesh, bands at 3 k-points): 13 s on 16 vCPUs (AMD EPYC).", "Our DFT code, r²SCAN single point with band energies (4 atoms, 6×6×6 k-mesh, bands at 4 k-points): 6 s on 4 vCPUs (Intel Xeon).", "Our DFT code, r²SCAN DFPT Γ-point phonons, permittivity and Born charges with their ground state (4 atoms, 7×7×7 k-mesh, 11×11×11 k-mesh for the density and further k-points of its own for the field's response): 2.2 min on 4 vCPUs (Intel Xeon).", "pydefect, finite-size charge corrections, 9 runs: 2 to 3 s each on 4 vCPUs, summing to 20 s.", "Its runs, timed or not, include those on the perfect crystal, and the semilocal search for the defect's structures."]}}